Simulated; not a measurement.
{"material": "amorphous C₆₁H₂₆Si₁₃ at 2.072 g/cm³", "family": "covalent amorphous films", "design": {"base": "C", "second": "H", "second_percent": 26, "third": "Si", "third_percent": 13, "fourth": null, "fourth_percent": 0, "packing": 79}, "nominal_atomic_percent": {"C": 61.0, "H": 26.0, "Si": 13.0}, "method": "Learned potentials (NEPs) cooled 6 melts of about 123 atoms (starting temperature 3600 to 4000 K) at 8.6 to 140 K/ps, at the design's density. Of several coolings of each, the amorphous one of lowest energy was annealed by the learned potential PET-MAD. The amorphous ones were 6 from NEP89. r²SCAN+rVV10 then relaxed each glass's atoms at 0 K. Springs hindered gas molecules from forming while it was hot, and where there is Si they also hinder any O from bonding to C or H. The density is an input. So fast a quench leaves far more dangling bonds than a real film has, and the composition may really crystallise or unmix. VASP then calculated the cells in r²SCAN+rVV10 at one k-point, without spin. A cell counts as relaxed if no force is over 0.15 eV/Å. A learned potential proposes how the ions follow a strain or a field, and directions in which it slides are pinned. That can leave one cell's modulus a fifth too high. The moduli are Voigt's averages, an upper bound. Neighbours are counted within 0.4 Å of the sum of their covalent radii but not across four-membered rings, and their means are over the atoms other than hydrogen. The mean bond length averages each kind of bond's median, and leaves out bonds to hydrogen. The formation energy is from the elements' crystals and molecules, whose runs had their own cutoff and k-meshes, with no correction. The electrons' responses are plain r²SCAN's. The spectrum is of independent electrons on a finer mesh, with the empty bands raised by HSE06's shift. The index is at 633 nm, from ε∞ in a finite field, with that spectrum's dispersion. A defect's absorption can pull a cell's index below √ε∞.", "check_against_measurements": {"summary": "Against measurements on deposited films, at their measured densities, this method's mean error, and its root-mean-square error in a change, were: Young's modulus 15% high and 31% (9 cases, and 4 with no value); index 31% high and 76% (10 cases, and 7 with no value); dielectric constant κ 4% low and 23% (13 cases, and 1 with no value). Over amorphous materials of all sorts, they were 1% high and 2% for 50 bond lengths, and 1% high and 13% for 53 coordination numbers. The index did no better than predicting no change. No formation energy or thermal conductivity was compared.", "properties": {"Young's modulus": {"bar": "missed, with an error in a change of 31%, against a bar of 22% and 143% for predicting no change", "least_change_taken_as_resolved": "37%"}, "dielectric constant κ": {"bar": "missed, with an error in a change of 23%, against a bar of 15% and 40% for predicting no change", "least_change_taken_as_resolved": "27%"}, "mean bond length": {"bar": "missed, with an error in a change of 2.7% among films, against a bar of 2% and 22% for predicting no change", "least_change_taken_as_resolved": "4%"}, "mean coordination number": {"bar": "missed, with an error in a change of 13% (15% among films), against a bar of 10% and 69% for predicting no change", "least_change_taken_as_resolved": "17%"}}, "failed": {"refractive index": "an error in a change of 76%, against a bar of 3.5% and 18% for predicting no change"}}, "density_g_per_cm3": {"mean": 2.072, "standard_error": 0.0, "cells": 6}, "youngs_modulus_gpa": {"mean": 147.344, "standard_error": 4.38, "cells": 6}, "mean_coordination": {"mean": 3.399, "standard_error": 0.016, "cells": 6}, "mean_bond_length_angstrom": {"mean": 1.644, "standard_error": 0.005, "cells": 6}, "formation_energy_ev_per_atom": {"mean": 0.284, "standard_error": 0.014, "cells": 6}, "pressure_gpa": {"mean": 2.447, "standard_error": 0.831, "cells": 6}, "reuss_lower_bound_on_youngs_modulus_gpa": 128.798, "neighbours": {"C": {"C": {"number": 2.387, "median_distance_angstrom": 1.45}, "H": {"number": 0.407, "median_distance_angstrom": 1.092}, "Si": {"number": 0.496, "median_distance_angstrom": 1.892}}, "H": {"C": {"number": 0.953, "median_distance_angstrom": 1.092}, "Si": {"number": 0.047, "median_distance_angstrom": 1.483}}, "Si": {"C": {"number": 2.323, "median_distance_angstrom": 1.892}, "H": {"number": 0.094, "median_distance_angstrom": 1.483}, "Si": {"number": 1.5, "median_distance_angstrom": 2.328}}}, "notes_on_the_results": {"remarks": ["Cell 1 gave no response to a field. Its ε∞ was very uneven or far too large, as a level in the gap can make it, and is left out.", "Cell 2 gave no response to a field. Its gap in r²SCAN is under 0.25 eV, which is too narrow for a finite field.", "Cell 3 gave no response to a field. Its ε∞ was very uneven or far too large, as a level in the gap can make it, and is left out.", "Cell 4 gave no response to a field. Its gap in r²SCAN is under 0.25 eV, which is too narrow for a finite field.", "HSE06's highest filled and lowest empty levels at Γ, which may be a defect's, lie 0.99, 0.17, 0.27, 0.35 eV apart in the cells. It puts the six levels on each side of the gap 0.50 eV further apart, on average, than r²SCAN does."]}, "run_times": ["melt and quenches on learned NEPs in LAMMPS, and an anneal on PET-MAD-S 1.6, 6 runs (123 atoms): 7,234 to 8,736 s each on 4 vCPUs (AMD EPYC).", "r²SCAN+rVV10 relaxation in VASP, 6 runs (123 atoms): 403 to 632 s each on 16 vCPUs (AMD EPYC, Intel Xeon).", "r²SCAN response to a field in VASP, 2 runs (123 atoms): 907 to 2,907 s each on 16 vCPUs (AMD EPYC, Intel Xeon).", "r²SCAN+rVV10 force constants in VASP, 2 runs (123 atoms): 552 to 614 s each on 16 vCPUs (AMD EPYC).", "r²SCAN+rVV10 elastic constants in VASP, 6 runs (123 atoms): 518 to 1,216 s each on 16 vCPUs (AMD EPYC, Intel Xeon).", "HSE06 levels in VASP, 4 runs (123 atoms): 101 to 362 s each on 16 vCPUs (AMD EPYC, Intel Xeon).", "r²SCAN optical spectrum in VASP, 4 runs (123 atoms): 369 to 583 s each on 16 vCPUs (AMD EPYC, Intel Xeon).", "r²SCAN response to a field in VASP, with no result, 2 runs: 55 s each on 16 vCPUs (Intel Xeon)."]}